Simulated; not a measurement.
{"formula": "SrScOsO6", "space_group": "P312", "property": "electric field gradients and quadrupole couplings", "method": {"name": "r²SCAN", "program": "dft", "known_error": "These runs use the DFT code's usual PAW data, as the ground state did."}, "notes": ["The gradients are for atoms at rest. Vzz is the tensor's principal value of largest size. A coupling is the size of eQVzz/h, for the isotope's tabulated quadrupole moment Q (Stone, IAEA, INDC(NDS)-0833, 2021).", "Spin–orbit coupling is left out, which can move the gradients at and beside Os. In our tests it moved some heavy elements' by next to nothing, and Bi's in Bi₂Se₃ by over half.", "We haven't compared a gradient at Os with measurement, so the known error doesn't cover it.", "The gradient at Os depends on how its open d shell is filled, which spin–orbit coupling, left out here, can change. In our tests on four salts of Fe with nearly degenerate d orbitals, the splittings were mostly 1.6 to 3 times too large.", "The remaining notes are on the crystal's structure and ground state.", "The magnetic orders were compared without spin–orbit coupling, which is strong on Os, and can change which is lowest.", "r²SCAN can choose the wrong magnetic order, or give one to a crystal that really has none."], "caution": "Some of these results are doubtful; see the notes after them.", "structure": {"cell": {"a": 5.299, "c": 5.277}, "sites": [["Sr", "1a", 0, 0, 0], ["Sc", "1d", "1/3", "2/3", 0.5], ["Os", "1f", "2/3", "1/3", 0.5], ["O", "6l", 0.388, 0.029, 0.7028]], "relaxed_in": "r²SCAN", "starting_structure": "a calculated one from the Alexandria database"}, "values": {"sites": {"Sr": {"Vzz_1e21_V_per_m2": -3.29, "asymmetry": 0.04, "isotope": "87Sr", "quadrupole_coupling_size_MHz": 24.2, "highest_NQR_line_MHz": 4.04}, "Sc": {"Vzz_1e21_V_per_m2": 2.03, "asymmetry": 0.94, "isotope": "45Sc", "quadrupole_coupling_size_MHz": 10.8, "highest_NQR_line_MHz": 2.1}, "Os": {"Vzz_1e21_V_per_m2": 15.1, "asymmetry": 0.07, "Vzz_axis": "towards a neighbouring O", "isotope": "189Os", "quadrupole_coupling_size_MHz": 313, "highest_NQR_line_MHz": 157}, "O": {"Vzz_1e21_V_per_m2": -5.38, "asymmetry": 0.55, "isotope": "17O", "quadrupole_coupling_size_MHz": 3.33, "highest_NQR_line_MHz": 0.95}}}, "ground_state": {"method": "r²SCAN", "program": "dft", "energy_above_hull_meV_per_atom": 47, "magnetic_order": "ferromagnetic", "kind_of_order_is_decided_in_this_method": false}, "notes_on_the_results": {"notes": ["By Löwdin's projections in the DFT code, Os's d orbitals hold 5.45 electrons, and dxy + dx²−y² − (dxz + dyz)/2 − dz² is +0.32, with z along the axis of Vzz. These counts move charge from anions to cations, so they compare only between sites with like neighbours, and to about 0.03 electron. A positive imbalance makes Vzz more positive, but uneven p orbitals, which aren't counted, often outweigh it.", "The gradients are those of the magnetic state, whose order, uneven filling of the orbitals or slight distortion can give a site a gradient or an asymmetry that the structure's symmetry forbids. Where it makes a site's atoms differ, the largest is given. Vzz runs from −5.38 to +4.75 at O. An NQR line leaves out the hyperfine field of that order, which would split it.", "Where the asymmetry is near 1, Vzz's sign and axis say little.", "The remaining notes are on the crystal's structure and ground state.", "The magnetic order is undecided, since the lowest states are too close to rank with confidence.", "A distortion to a lower symmetry strains the crystal by up to 0.9% and shifts atoms by up to 0.03 Å, which is averaged out in the structure that is given.", "Without a U, the gap in r²SCAN of a compound with moments on an open d shell can be several times too narrow."]}, "run_times": {"this_property": ["r²SCAN single point with electric field gradients (9 atoms, 3,328 k-points, spin-polarised): 4.7 min on 16 vCPUs (Intel Xeon).", "r²SCAN single point with electric field gradients on a coarser k-mesh as a check (9 atoms, 1,536 k-points, spin-polarised): 83 s on 16 vCPUs (Intel Xeon).", "r²SCAN single point (9 atoms, 672 k-points, spin-polarised): 1.8 min on 16 vCPUs (Intel Xeon).", "Together these used 2.1 vCPU-hours."]}}